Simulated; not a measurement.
{"formula": "CoTiO3", "space_group": "R-3", "property": "relaxed structure and ground state", "method": {"name": "r²SCAN", "program": "dft", "in_general": "The crystal is relaxed with density functional theory in a plane-wave PAW code, using r²SCAN, a meta-GGA functional, with spin. DFT starts from a learned potential's guess (PET-MAD or PET-OMat) where that lies near the starting structure, and from the starting structure too where the guess goes far. A few collinear magnetic orders are tried wherever a moment survives, and the relaxation keeps the starting symmetry unless such an order lowers it. All this is at 0 K, for perfectly ordered crystals, without zero-point energy, spin–orbit coupling, a Hubbard U or long-range dispersion forces."}, "values": {"volume_Å3_per_atom": 10.19, "density_g_per_cm3": 5.04, "formation_energy_eV_per_atom": -2.466, "cohesive_energy_eV_per_atom": 6.05, "band_gap_eV": 1.31, "least_direct_gap_eV": 1.38, "magnetic_order": "antiferromagnetic", "net_spin_moment_μB_per_formula_unit": 0.0, "largest_atomic_spin_moment_μB": 2.52}, "structure": {"cell": {"a": 5.052, "c": 13.833}, "sites": [["Co", "6c", 0, 0, 0.1446], ["Ti", "6c", 0, 0, 0.3553], ["O", "18f", 0.0187, 0.3696, 0.9202]], "relaxed_in": "r²SCAN", "starting_structure": "a measured one from the Crystallography Open Database", "before_relaxation": {"space_group": "R-3", "cell": {"a": 5.065, "c": 13.92}, "sites": [["Co", "6c", 0, 0, 0.1451], ["Ti", "6c", 0, 0, 0.3535], ["O", "18f", 0.0203, 0.3777, 0.9217]]}}, "measured": ["Measured at an unlisted temperature: a = 5.065 Å and c = 13.920 Å (Newnham et al., Acta Crystallographica 17, 240, 1964; COD 2310633). The relaxed volume is 1.1% smaller. In the measured cell, the relaxed fractional coordinates put every atom within 0.05 Å of its measured place."], "notes_on_the_results": {"notes": ["Relaxed CoTiO₃: space group R-3, 10 atoms in the primitive cell, 10.19 Å³ per atom, 5.04 g/cm³", "Neighbours: Co has 6 O (3 at 2.03 and 3 at 2.16 Å) [CoO₆ octahedron, angles 77 to 102°]. Ti has 6 O (3 at 1.87 and 3 at 2.09 Å) [TiO₆ octahedron, uneven bonds, angles 80 to 103°]. O has 2 Ti at 1.87 and 2.09 Å and 2 Co at 2.03 and 2.16 Å. The shortest Co–Ti distance is 2.91 Å, Ti–Ti 2.98 Å and Co–Co 2.98 Å.", "Formation energy: −2.466 eV per atom, from ferromagnetic fcc Co (space group Fm-3m, lower in r²SCAN than its usual form), ω-Ti (space group P6/mmm, lower in r²SCAN than its usual form) and O₂ molecules.", "Cohesive energy: 6.05 eV per atom, from free atoms. The elements' own are Co 4.73, Ti 4.68, O 2.84. The calculated values leave out spin–orbit coupling, which lowers the cohesive energy of this crystal by 0.02 eV per atom, to 6.03. That estimate has only the changes in the elements' own cohesive energies.", "Magnetism: antiferromagnetic, with no net moment. Spins are parallel out to 2.98 Å, and opposed in all of the Co–Co pairs at 4.00 Å and in none at 5.05 Å. The moments within atomic spheres, whose radii are about 0.4 of each atom's shortest bond and so grow with it, are Co ±2.52, Ti ±0.04, O ±0.07 μB.", "This is the lowest state found from nine collinear starts. On the structure relaxed from parallel spins, rougher runs with fewer k-points give the states these energies in meV per Co, by the share of Co–Co pairs that are opposed: this order (none at 2.98 Å and all at 4.00 Å), −5.2; parallel, 0; 1/3 at 2.98 Å and none at 4.00 Å, +5.4; 1/3 at 2.98 Å and all at 4.00 Å, +6.6; all at 2.98 Å and all at 4.00 Å, +22. With the full k-points, and relaxed only where that promised a gain, this state lies 5.2 meV per Co below parallel spins. Relaxing this order promised next to no gain, so its structure is the one to which the parallel start relaxed. The list leaves out further states, from +13.7 up.", "Band gap (r²SCAN): 1.31 eV, indirect. The least direct gap is 1.38 eV. That is in the zone of the magnetic cell, which is twice as large as the crystal's primitive cell and folds its bands."]}, "run_times": {"this_calculation": ["r²SCAN single point, 10 runs: from 2 s (10 atoms, 4×4×4 k-mesh, light settings) to 60 s (20 atoms, 32 k-points, spin-polarised, light settings) on 4 vCPUs, summing to 3.3 min.", "r²SCAN single point, 3 runs (spin-polarised): from 11 s (10 atoms, 8×8×8 k-mesh) to 21 s (20 atoms, 256 k-points) on 16 vCPUs, summing to 45 s.", "r²SCAN relaxation (10 atoms, 98 k-points, spin-polarised, 8 steps): 18 s on 16 vCPUs (Intel Xeon).", "r²SCAN single point with band energies, 2 runs (20 atoms, 256 k-points, spin-polarised): 13 s (bands at 46 k-points) and 36 s (bands at 18 k-points) on 16 vCPUs.", "Together these used 43 vCPU-minutes."]}}